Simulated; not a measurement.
{"formula": "Rb3CePr2Se6", "space_group": "C2/m", "property": "electric field gradients and quadrupole couplings", "method": {"name": "r²SCAN+rVV10", "program": "our DFT code", "known_error": "In our tests on 74 crystals, none a known magnet or with a U, 83 quadrupole couplings lay typically 10% from the measured ones, but small ones can be far off, and in four salts with nearly degenerate d orbitals Fe's Mössbauer splittings were mostly 1.6 to 3 times too large."}, "notes": ["The gradients are for atoms at rest. Vzz is the tensor's principal value of largest size. A coupling is the size of eQVzz/h, for the isotope's tabulated quadrupole moment Q (Stone, IAEA, INDC(NDS)-0833, 2021). A site's number counts its element's sites in the structure's order.", "Spin–orbit coupling is left out, which can move the gradients at and beside Ce. In our tests it moved some heavy elements' by next to nothing, and Bi's in Bi₂Se₃ by over half.", "The gradients are those of the magnetic state, whose order, uneven filling of the orbitals or slight distortion can give a site a gradient or an asymmetry that the structure's symmetry forbids. Where it makes a site's atoms differ, the largest is given. An NQR line leaves out the hyperfine field of that order, which would split it.", "Any hyperfine field from the 4f moments of Pr is left out.", "The remaining notes are on the crystal's structure and ground state.", "Pr is calculated as trivalent, with its 4f electrons held in the core, so their moment and levels are left out. Its PAW file is pslibrary's, regenerated with an added f projector that was set by agreement with VASP.", "r²SCAN leaves the 4f electron of trivalent Ce at the Fermi level, which can make an insulator a metal. A partly filled 4f shell has several states in r²SCAN, and a calculation can end in one that is up to 0.1 eV per atom above the lowest.", "r²SCAN+rVV10 can choose the wrong magnetic order, or give one to a crystal that really has none."], "caution": "The crystal's structure or ground state is in some doubt; see the notes after the results.", "values": {"sites": {"Rb1": {"Vzz_1e21_V_per_m2": -4.07, "asymmetry": 0.03, "Vzz_axis": "at 47° to its shortest bond (to Se)", "isotope": "87Rb", "quadrupole_coupling_size_MHz": 13.1, "highest_NQR_line_MHz": 6.56}, "Rb2": {"Vzz_1e21_V_per_m2": -4.07, "asymmetry": 0.02, "Vzz_axis": "at 47° to its shortest bond (to Se)", "isotope": "87Rb", "quadrupole_coupling_size_MHz": 13.1, "highest_NQR_line_MHz": 6.56}, "Ce": {"Vzz_1e21_V_per_m2": null}, "Pr": {"Vzz_1e21_V_per_m2": null}, "Se1": {"Vzz_1e21_V_per_m2": -0.81, "asymmetry": 0.08}, "Se2": {"Vzz_1e21_V_per_m2": -0.81, "asymmetry": 0.08}}}, "structure": {"cell": {"a": 7.585, "b": 13.137, "c": 8.297, "beta": 107.74}, "sites": [["Rb", "2a", 0, 0, 0], ["Rb", "4g", 0, 0.3331, 0], ["Ce", "2d", 0, 0.5, 0.5], ["Pr", "4h", 0, 0.1666, 0.5], ["Se", "4i", 0.2353, 0, 0.7044], ["Se", "8j", 0.2346, 0.3336, 0.7044]], "relaxed_in": "r²SCAN+rVV10", "starting_structure": "a calculated one from the Alexandria database"}, "ground_state": {"method": "r²SCAN+rVV10", "program": "our DFT code", "energy_above_hull_meV_per_atom": 0, "magnetic_order_without_the_4f_moments_of_Pr": "ferromagnetic", "kind_of_order_is_decided_in_this_method": false}, "notes_on_the_results": {"notes": ["In 10²¹ V/m², Vzz comes out as +2.83 (asymmetry 0.00) at Ce. That isn't given as a value, since the f shell may be partly filled, and this calculation can't be relied on for which of its orbitals are filled.", "In 10²¹ V/m², Vzz comes out as +3.32 (asymmetry 0.00) at Pr. That isn't given as a value, since the 4f electrons are frozen as a round shell, which leaves out their own gradient.", "The remaining notes are on the crystal's structure and ground state.", "The magnetic order is undecided, since the lowest states are too close to rank with confidence. The spins lie 7.6 Å or more apart and hardly couple, so they would be paramagnetic at all but the lowest temperatures.", "Beside the open 4f shell of trivalent Ce, the gap in r²SCAN+rVV10 usually opens at the 4f levels, and one of this size was typically a third of HSE06's in our tests."]}, "run_times": {"this_property": ["Our DFT code, r²SCAN+rVV10 single point with electric field gradients (12 atoms, 100 k-points, spin-polarised): 43 s on 16 vCPUs (Intel Xeon)."]}}